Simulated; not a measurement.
{"formula": "Nb2P4O15", "space_group": "P2_1", "property": "point defect", "of": {"defect": "Mo on Nb's site", "site": ["Nb", "2a", 0.2158, 0.9766, 0.8975]}, "method": {"name": "HSE06 supercell at one k-point, with the atoms held where r²SCAN left them after a search in PBEsol, and corrected for its size", "program": "VASP 6.6.1, with our DFT code for the band gap and the permittivities, and pydefect 0.10.1 for the correction"}, "notes": ["Where Mo has a partly filled d or f shell, its levels are less sure, since its structures and spins come from semilocal functionals, and a hybrid too can misplace such a shell.", "Only the nearest neighbours are listed, so longer bonds may be left out.", "In such a compound of Nb, HSE06's gap may be too wide as well as too narrow, and the levels' depths err with it.", "The remaining notes are on the crystal's structure and ground state.", "In a wide-gap oxide of Ti, V, Nb, Ta, Mo or W, the gap in r²SCAN is typically 0 to 15% below the measured edge of absorption, by our tests."], "caution": "Some of these results are doubtful; see the notes after them.", "values": {"host_band_gap_eV": 5.34, "stable_charges": [1, 0], "transition_levels": [{"charges": "+1/0", "above_valence_band_eV": 2.46, "below_conduction_band_eV": 2.88}]}, "structure": {"cell": {"a": 8.435, "b": 6.649, "c": 10.951, "beta": 105.79}, "sites": [["Nb", "2a", 0.1961, 0, 0.4017], ["Nb", "2a", 0.2158, 0.9766, 0.8975], ["P", "2a", 0.1732, 0.6731, 0.1432], ["P", "2a", 0.1901, 0.2971, 0.6577], ["P", "2a", 0.413, 0.6149, 0.6113], ["P", "2a", 0.4163, 0.3512, 0.1456], ["O", "2a", 0.0153, 0.5566, 0.094], ["O", "2a", 0.0355, 0.4152, 0.5983], ["O", "2a", 0.1606, 0.2149, 0.3159], ["O", "2a", 0.1707, 0.809, 0.7769], ["O", "2a", 0.1735, 0.809, 0.2534], ["O", "2a", 0.1993, 0.2271, 0.7909], ["O", "2a", 0.2193, 0.1273, 0.5739], ["O", "2a", 0.2218, 0.7826, 0.0376], ["O", "2a", 0.2815, 0.7108, 0.5113], ["O", "2a", 0.3089, 0.1986, 0.0661], ["O", "2a", 0.319, 0.5193, 0.1975], ["O", "2a", 0.3451, 0.4425, 0.6823], ["O", "2a", 0.4463, 0.0215, 0.4294], ["O", "2a", 0.464, 0.957, 0.9143], ["O", "2a", 0.4818, 0.7692, 0.7213]], "relaxed_in": "r²SCAN", "starting_structure": "a calculated one from the Materials Project"}, "ground_state": {"method": "r²SCAN", "program": "our DFT code", "energy_above_hull_meV_per_atom": 15, "magnetic_order": "none"}, "notes_on_the_results": {"notes": ["Charges from +1 to −1 were calculated, in a supercell of 84 atoms whose images lie 10.7 Å apart. There, at one mean-value k-point, away from Γ, VASP relaxed twelve defect structures with PBEsol, and then, with r²SCAN, the best at each charge that the defect held. A relaxation stops, often at its first step in the second functional, once it is predicted to gain under 4 meV more in the first or 8 meV in the second, and that gain is counted. One that runs out of steps may have up to 50 meV left. The size correction (after Kumagai and Oba) uses a static permittivity of 6.6 to 8.3 by axis. Of three sites it is on the one that is lowest at a charge of +1, by 0.08 and 0.08 eV in PBEsol. Its other charges were started only there, and on another site its levels may differ. Of the four sites that Nb has, only three were calculated.", "VASP then ran HSE06 on three of the defect's structures and on the perfect cell, with the atoms held. Those are the states that were stable in r²SCAN or might become so, with any other spin that lay lowest in PBEsol but that neither of the two could hold, and the hybrid hasn't tested any other charge. The valence-band top is the perfect cell's highest level, moved by r²SCAN's step from its k-point to the true top, and the gap of 5.3 eV is HSE06's by our DFT code.", "As the Fermi level rises through the gap, the defect's charge goes from +1 to 0. (+1/0) lies 2.46 eV above the valence-band top and 2.88 eV below the conduction-band bottom. No negative state was found to be stable in the gap (though the crossing (0/−1) lies only 0.07 eV inside the conduction band).", "Counting from the valence-band top, the study from r²SCAN's energies, in the same gap, has (+1/0) at 2.79 eV; (0/−1) at 5.18 eV.", "At a charge of +1, it has 5 O at 1.65 to 1.97 Å, where Nb had 5 O at 1.69 to 2.06 Å. At a charge of 0, with one unpaired electron and 83% of the atoms' spin on one Mo, it has 5 O at 1.64 to 2.07 Å, where Nb had 5 O at 1.69 to 2.06 Å.", "At a charge of +1, HSE06 leaves a force of 1.2 eV/Å, net of any in the perfect cell, on an atom, so that state might gain up to some tenths of an eV by relaxing.", "The remaining notes are on the crystal's structure and ground state.", "The crystal's relaxation began in space group P1 with 42 atoms in the primitive cell, and ended within 0.03 Å of the higher symmetry of space group P2_1."], "on_the_method": {"known_error": "Twenty donors' levels were 0.13 eV from measured ones on average, but the eight deeper than 0.1 eV were 0.3 off and the worst 1.2."}}, "run_times": {"this_property": ["Our DFT code, r²SCAN single point, 2 runs (42 atoms): 22 s (18 k-points) and 73 s (72 k-points) on 16 vCPUs (Intel Xeon).", "Our DFT code, HSE06 single point with band energies (42 atoms, 12 k-points, bands at 1 k-point): 7.6 min on 16 vCPUs (Intel Xeon).", "Our DFT code, r²SCAN single point with band energies (42 atoms, 45 k-points, bands at 4 k-points): 46 s on 16 vCPUs (Intel Xeon).", "Our DFT code, r²SCAN DFPT Γ-point phonons, permittivity and Born charges with their ground state (42 atoms, 18 k-points, further k-points of its own for the field's response): 4.5 min on 16 vCPUs (AMD EPYC).", "pydefect, finite-size charge corrections, 14 runs: 2 to 3 s each on 4 vCPUs (AMD EPYC), summing to 30 s.", "Its runs, timed or not, include those on the perfect crystal, and the semilocal search for the defect's structures."]}}